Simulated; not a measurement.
{"formula": "CaHfPd6", "space_group": "P4/mmm", "property": "optical response and colour of a metal", "method": {"name": "r²SCAN", "program": "dft", "known_error": "In our tests on 21 metals, its reflectance near 633 nm missed the measured one by 4 percentage points in the median, but by 19 to 28 in copper, TiN and AuAl₂, and in an earlier test by 38 in VN."}, "notes": ["The spectrum is that of independent particles, without local fields or spin–orbit coupling. The free electrons' damping isn't calculated, but taken as 0.1 eV. The transitions between bands are smeared by 0.1 eV, and their lifetimes, which would smooth peaks and dips, are left out.", "A reflectance is a flat surface's at normal incidence, and the colour is that of its mirror reflection in daylight. They and ε are means over polarisations. The film is free-standing and has that mean ε, and the sunlight is AM1.5G. The sphere is far smaller than the wavelength, and a value for a range is a mean over photon energy.", "The lowest plasmon is taken as the first energy at which ε₁ rises through zero with an ε₂ under 2, or under 5 if that zero is sharp. The strongest peak of energy loss can lie far higher. Over 8 eV ε₁ often grazes zero, so the plasmon can be many eV wide, and another zero could have counted. Its energy hasn't been tested against measurement."], "structure": {"cell": {"a": 4.037, "c": 8.076}, "sites": [["Ca", "1a", 0, 0, 0], ["Hf", "1b", 0, 0, 0.5], ["Pd", "1c", 0.5, 0.5, 0], ["Pd", "1d", 0.5, 0.5, 0.5], ["Pd", "4i", 0, 0.5, 0.264]], "relaxed_in": "r²SCAN", "starting_structure": "a calculated one, made by putting other elements into a structure from the Materials Project or the Crystallography Open Database and relaxing it with the learned potential PET-OMat"}, "values": {"unscreened_plasma_energy_of_free_electrons_eV": 3.96, "least_unscreened_plasma_energy_over_polarisations_eV": 3.82, "polarisation_of_plasmon_and_onset": "none, as they are those of the mean ε", "lowest_plasmon_eV": 9.41, "interband_onset_eV": null, "reflectance_percent": {"450 nm": 58, "550 nm": 58, "633 nm": 52, "650 nm": 51}, "permittivity_at_633_nm": {"ε1": 20, "ε2": 23}, "interband_ε2": {"0.5 eV": 35, "0.75 eV": 13, "1 eV": 17, "1.25 eV": 9.0, "1.5 eV": 8.8, "2 eV": 24, "3 eV": 16, "5 eV": 8.1}, "colour_CIELAB": {"L*": 80, "a*": -5, "b*": -1, "C*": 5}, "sunlight_absorbed_by_an_opaque_piece_percent": 48, "daylight_through_a_10_nm_film_percent": 13, "width_of_hyperbolic_range_eV": 0.0, "absorption_of_a_small_sphere_in_water_um2_per_um3": {"400 to 700 nm": 10, "700 to 1350 nm": 4.9}, "mean_interband_ε2_from_800_to_2500_nm": 15}, "ground_state": {"method": "r²SCAN", "program": "dft", "energy_above_hull_meV_per_atom": 7, "magnetic_order": "none"}, "notes_on_the_results": {"notes": ["The free electrons' plasma energy is 3.96 eV (3.8 across c and 4.2 along c). The mean ε₁ first rises through zero at 0.87 eV, but with an ε₂ of 16 that is too damped to count as a plasmon. The lowest zero that is sharp, or has little loss, is the plasmon at 9.41 eV.", "Up to 8 eV, the mean ε₂ of the transitions between bands has local peaks of 35 at 0.5 eV and 34 at 2.3 eV. It is already over 1 at 0.3 eV, the lowest energy that is looked at, so no onset is given. A clear window, in which it stays under 1 just above the plasmon, is looked for only where the plasmon lies under 5 eV.", "Between 0.5 and 5 eV, a small sphere of it in water absorbs with its most prominent peak at 1.20 eV, where its cross-section for each volume is 8.2 μm² per μm³ and ε is 3.1 + 12i. By 5 eV that cross-section has risen further, to 66. The sphere's plasmon needs ε₁ near −3.5 and a small ε₂.", "From 3.16 eV to 3.61 eV, ε₁ is negative for one polarisation and positive for another. But to count as hyperbolic it has to be larger in size than ε₂ in both, and no such range is 0.05 eV wide. Within that stretch it comes nearest at 3.27 eV, where ε is −2.2 + 13i across c and 2.2 + 12i along c."]}, "run_times": {"this_property": ["r²SCAN single point with independent-particle optics (8 atoms, 486 k-points, 153 bands, k·p interpolation between the k-points): 2.2 min on 4 vCPUs (AMD EPYC)."]}}